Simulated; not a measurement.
{"formula": "NdP", "space_group": "Fm-3m", "property": "surface energy and work function", "of": {"face": "(1 1 0)", "termination": "NdP, with NdP at 2.09 Å beneath it as cut"}, "method": {"name": "r²SCAN on a slab", "program": "our DFT code", "known_error": "In our r²SCAN tests, work functions were 0.2 eV too low on average and up to 0.7 (37 faces of 16 crystals), and five elements' mean surface energies within 21% of measurement; compounds' are untested."}, "notes": ["The surface stress is rough: in our test on one face of a metal, it went from 0.8 to 1.9 N/m with the mesh and the thickness.", "The cut breaks 16.2 Nd–P (2.95 Å) bonds per nm², for the two new faces together.", "The slab is bare and stoichiometric. A learned potential (PET-OMat) chose its cut and starting positions, from which r²SCAN relaxed it. A reconstruction may have been missed, and no other thickness was tried.", "The remaining notes are on the crystal's structure and ground state.", "Nd is calculated as trivalent, with its 4f electrons held in the core, so their moment and levels are left out. Its PAW file is pslibrary's, regenerated with an added f projector that was set by agreement with VASP."], "values": {"surface_energy_J_per_m2": 1.45, "work_function_eV": 3.61, "tensile_surface_stress_averaged_over_directions_N_per_m": 1.0, "outer_atoms_move_out_from_slab_middle_A": {"Nd": -0.17, "P": -0.02}}, "structure": {"cell": {"a": 5.907}, "sites": [["Nd", "4a", 0, 0, 0], ["P", "4b", 0.5, 0.5, 0.5]], "relaxed_in": "r²SCAN", "starting_structure": "a measured one from the Crystallography Open Database", "slab": {"atoms": 14, "thickness_A": 14.6, "surface_cell": {"a": 4.18, "b": 5.91, "gamma": 90.0}}}, "ground_state": {"method": "r²SCAN", "program": "our DFT code", "energy_above_hull_meV_per_atom": 0, "magnetic_order_without_4f_moments": "none"}, "notes_on_the_results": {"notes": ["Another cut of this face gives 1.13 J/m²."]}, "run_times": {"this_property": ["The learned potential PET-OMat, first guess at the structure, which DFT may not use (2 atoms): 9 s on 4 vCPUs (Intel Xeon).", "The learned potential PET-OMat, screening and relaxations of candidate slabs, 3 runs (at most 112 atoms): from 18 s (1 face) to 30 s (7 faces) on 16 vCPUs, summing to 71 s.", "Our DFT code, r²SCAN relaxation in a fixed cell, 5 runs (cell with vacuum): from 9 s (10 atoms, 81 k-points, 4 steps) to 42 s (28 atoms, 35 k-points, 4 steps) on 16 vCPUs (Intel Xeon), summing to 2.2 min.", "Our DFT code, r²SCAN single point, 5 runs: from 19 s (10 atoms, 169 k-points, cell with vacuum) to 59 s (4 atoms, 2,080 k-points) on 4 vCPUs (Intel Xeon), summing to 3.4 min.", "Our DFT code, r²SCAN single point, 4 runs (cell with vacuum): from 14 s (14 atoms, 130 k-points) to 57 s (28 atoms, 70 k-points) on 16 vCPUs (Intel Xeon), summing to 2.7 min.", "Our DFT code, r²SCAN single point with band energies (28 atoms, 70 k-points, bands at 22 k-points, cell with vacuum): 79 s on 16 vCPUs (Intel Xeon).", "Together these used 2.2 vCPU-hours.", "These runs were for 5 cuts of its faces together."]}}